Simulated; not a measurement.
{"formula": "Gd3Ni6Si2", "space_group": "Im-3m", "property": "magnetic moments under pressure", "method": {"name": "r²SCAN, from cells of slightly less and more volume with the shape and atoms relaxed, at 0 K", "program": "dft", "known_error": "In our tests of r²SCAN on three strongly magnetic metals, the net moment's fall with pressure was within 12% of the measured one in two of them, but three times too small in YFe₂, and in 29 crystals whose d ln m/d ln V was 1 or more, another meta-GGA found no magnetic order in half, and typically differed by a factor of two in the rest."}, "notes": ["The remaining notes are on the crystal's structure and ground state.", "r²SCAN can choose the wrong magnetic order in a metal."], "values": {"log_moment_slope_with_log_volume": 0.07, "hydrostatic_bulk_modulus_GPa": 121}, "structure": {"cell": {"a": 8.763}, "sites": [["Gd", "12e", 0.2865, 0, 0], ["Ni", "24h", 0, 0.3299, 0.3299], ["Si", "8c", 0.25, 0.25, 0.25]], "relaxed_in": "r²SCAN", "starting_structure": "a calculated one from the Materials Project"}, "ground_state": {"method": "r²SCAN", "program": "dft", "energy_above_hull_meV_per_atom": 0, "magnetic_order": "antiferromagnetic"}, "notes_on_the_results": {"notes": ["With 2% less and more volume (steps of 0.02 in ln V), and the shape and atoms relaxed, in the same magnetic order, the pressure changes by +2.53 and −2.32 GPa, which is a bulk modulus of 121 GPa.", "The integral of the spin density's size, which is 2.03 μB per atom, changes by −0.14% when squeezed and by +0.14% when stretched, so d ln m/d ln V is 0.07."]}, "run_times": {"this_property": ["r²SCAN relaxation in a fixed cell, 5 runs (44 atoms, 128 k-points, spin-polarised): from 2.0 min (1 step) to 4.0 min (4 steps) on 16 vCPUs (AMD EPYC), summing to 14 min."]}}